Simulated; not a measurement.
{"formula": "La3Ni2Ga4", "space_group": "C2/m", "property": "Bader charges", "method": {"name": "r²SCAN, with Bader's analysis of the density", "program": "our DFT code", "known_error": "In our tests on over 100 crystals, our DFT code's and VASP's mean charges of an element differed by 0.01 e in the median, and by about 0.3 e at most, in perchlorates, where our DFT code's match a calculation with all the electrons."}, "notes": ["Sites are numbered by element in the order of the structure's list, and are given only where an element's atoms differ by 0.05 e or more.", "A Bader charge is not an oxidation state: in a salt it's usually smaller, and in an alloy it also counts how the atoms share the space.", "Our own script averages the atoms' charges, and gives any maximum of the density on a bond between two like atoms of a non-metal or metalloid to those atoms.", "Electrons between the atoms, as in an electride, count as an atom's unless the density has a maximum there."], "values": {"mean_charges_e": {"La": 1.39, "Ni": -0.79, "Ga": -0.65}, "charges_of_unlike_sites_e": {"Ga1": -0.68, "Ga2": -0.61}, "mean_basin_volumes_Å3": {"La": 22.5, "Ni": 19.7, "Ga": 21.9}}, "structure": {"cell": {"a": 11.07, "b": 4.338, "c": 8.603, "beta": 109.8}, "sites": [["La", "2a", 0, 0, 0], ["La", "4i", 0.3207, 0, 0.3599], ["Ni", "4i", 0.3977, 0, 0.7313], ["Ga", "4i", 0.0246, 0, 0.3565], ["Ga", "4i", 0.2604, 0, 0.9159]], "relaxed_in": "r²SCAN", "starting_structure": "a calculated one from the Alexandria database"}, "ground_state": {"method": "r²SCAN", "program": "our DFT code", "energy_above_hull_meV_per_atom": 65, "magnetic_order": "none"}, "run_times": {"this_property": ["Our DFT code, r²SCAN single point with Bader charges (9 atoms, 480 k-points): 19 s on 16 vCPUs (AMD EPYC)."]}}